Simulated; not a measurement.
{"formula": "CaBi2(O2)(PO4)2", "space_group": "Fdd2", "property": "relaxed structure and formation energy", "method": {"name": "r²SCAN", "program": "dft", "known_error": "On oxides and halides in our tests, it missed measured formation enthalpies by 0.07 eV per atom and volumes by 1% on average. Its competing phases and elements may have used any of our builds. Put on one zero, their energies agreed within 0.13 meV per atom in nine of ten, but about one magnetic run in fifty ended in another state."}, "notes": ["A learned potential took the relaxation's first steps, and DFT finished it. No distortion of lower symmetry was looked for, except any that an order of spins or orbitals brings, so the crystal may be unstable against one.", "The values with spin–orbit coupling rest on a further run, with no atom moved. All the others leave it out. In our tests on four compounds of Pb, formation energies lay 0.12 eV per atom below measured enthalpies on average without the coupling, and 0.03 below with it.", "The hull is built from a list of measured and predicted phases of these elements, in the same method. Most of those were relaxed by a learned potential and then loosely by DFT, which in a few left the potential's cell as it was.", "Without spin–orbit coupling, which lowers free atoms of Tl, Pb, Bi and Po, the cohesive energy is too high.", "A label such as O1 counts that element's sites, in the structure's order.", "The formation energy is relative to fcc Ca, rhombohedral Bi, black P (measured enthalpies usually start from red P or else from white P, which lies higher) and O₂ molecules.", "The gap in r²SCAN is typically 20 to 30% too narrow, by our tests.", "With spin–orbit coupling a gap in r²SCAN is usually too narrow, so it needn't be nearer the real one than the gap without."], "values": {"formation_energy_eV_per_atom": -2.06, "energy_above_hull_meV_per_atom": 125, "cohesive_energy_eV_per_atom": 4.85, "band_gap_eV": 2.19, "gap_is_direct": true, "least_direct_gap_eV": 2.19, "density_g_per_cm3": 5.25, "volume_Å3_per_atom": 14.33, "magnetic_order": "none", "formation_energy_with_spin_orbit_eV_per_atom": -1.99, "band_gap_with_spin_orbit_eV": 1.77, "least_direct_gap_with_spin_orbit_eV": 1.79, "dimensions_of_bonding": 3, "is_polar": true, "nearest_neighbours_Å": {"O–O": 1.45, "P–O": 1.53, "Bi–O": 2.22, "Ca–O": 2.3}, "neighbours": {"Ca": "6 O (2 at 2.30, 2 at 2.37 and 2 at 2.53 Å)", "Bi": "6 O at 2.22 to 2.54 Å [BiO₆ octahedron, uneven bonds, angles 74 to 116°]", "P": "4 O (1 at 1.53, 1 at 1.54 and 2 at 1.55 Å)", "O1": "1 O at 1.45 Å and 2 Bi at 2.30 and 2.38 Å", "O2, O3 and O5": "1 P at 1.53 to 1.55 Å, 1 Ca at 2.30 to 2.53 Å and 1 Bi at 2.29 to 2.54 Å", "O4": "1 P at 1.55 Å and 1 Bi at 2.22 Å (P–O–Bi 140°)"}, "shortest_distances_of_other_pairs_Å": {"Ca–Bi": 3.78, "Bi–Bi": 3.98}, "lowest_mixture_of_other_formulas": [{"formula": "CaBi6O4(PO4)4", "space_group": "P-1", "share_of_atoms": 0.517, "formation_energy_eV_per_atom": -2.101, "structure_is_from": "the Materials Project"}, {"formula": "Ca3(PO4)2", "space_group": "R3", "share_of_atoms": 0.217, "formation_energy_eV_per_atom": -3.138, "structure_is_from": "the Materials Project"}, {"formula": "BiPO4", "space_group": "P2_1/c", "share_of_atoms": 0.2, "formation_energy_eV_per_atom": -2.089, "structure_is_from": "the Materials Project"}, {"formula": "O2", "space_group": "C2/m", "share_of_atoms": 0.067, "formation_energy_eV_per_atom": -0.028, "structure_is_from": "the Materials Project"}], "energy_above_that_mixture_meV_per_atom": 125}, "structure": {"cell": {"a": 13.73, "b": 15.529, "c": 8.066}, "sites": [["Ca", "8a", 0, 0, 0], ["Bi", "16b", 0.1198, 0.1256, 0.5861], ["P", "16b", 0.0143, 0.3047, 0.4495], ["O", "16b", -0.0036, 0.4535, 0.9493], ["O", "16b", 0.0128, 0.1231, 0.8272], ["O", "16b", 0.0266, 0.3507, 0.6186], ["O", "16b", 0.0693, 0.2622, 0.9673], ["O", "16b", 0.1072, 0.2567, 0.3993]], "relaxed_in": "r²SCAN", "before_relaxation": {"source": "a calculated one from the Alexandria database", "space_group": "Fdd2", "cell": {"a": 13.84, "b": 15.69, "c": 8.174}, "sites": [["Ca", "8a", 0, 0, 0], ["Bi", "16b", 0.1188, 0.1259, 0.5862], ["P", "16b", 0.0141, 0.304, 0.4523], ["O", "16b", 0.001, 0.4534, 0.957], ["O", "16b", 0.0136, 0.1255, 0.8274], ["O", "16b", 0.0266, 0.3528, 0.6176], ["O", "16b", 0.0681, 0.2635, 0.9743], ["O", "16b", 0.1078, 0.2559, 0.4051]]}}, "notes_on_the_results": {"notes": ["Through its 6 O, Ca shares edges with 2 Bi and 2 P, and corners with 2 Bi and 2 P. Through its 6 O, Bi shares an edge with 1 Ca, and corners with 1 Ca, 2 Bi (Bi–O–Bi 117°) and 4 P. Through its 4 O, P shares an edge with 1 Ca, and corners with 1 Ca and 4 Bi.", "Another structure of this formula, one from the Materials Project in space group Fdd2 too but with its atoms arranged differently, lies 42 meV per atom above the crystal.", "No moments survive from a start with parallel spins.", "The band gap is direct, at Γ."]}, "run_times": {"relaxation_and_ground_state": ["The learned potential PET-MAD, first guess at the structure, which DFT may not use (30 atoms): 18 s on 4 vCPUs (AMD EPYC).", "r²SCAN single point, 2 runs (30 atoms): 18 s (16 k-points) and 36 s (3×3×3 k-mesh, spin-polarised) on 4 vCPUs (AMD EPYC).", "r²SCAN single point (30 atoms, 96 k-points): 17 s on 16 vCPUs (AMD EPYC).", "r²SCAN relaxation (30 atoms, 3×3×3 k-mesh, 8 steps): 19 s on 16 vCPUs (AMD EPYC).", "r²SCAN single point with band energies (30 atoms, 3×3×3 k-mesh, bands at 54 k-points): 24 s on 16 vCPUs (AMD EPYC).", "r²SCAN single point with band energies (30 atoms, 3×3×3 k-mesh, bands at 4 k-points): 30 s on 4 vCPUs (AMD EPYC).", "r²SCAN+SOC single point with band energies, 2 runs (30 atoms, 16 k-points): 25 s (bands at 11 k-points) and 43 s (with a search for the band edges over many further k-points) on 16 vCPUs (AMD EPYC).", "Together these used 41 vCPU-minutes."]}}